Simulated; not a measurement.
{"formula": "GaZr4Se8", "space_group": "R-3m", "property": "orbital make-up of the electronic states", "method": {"name": "r²SCAN+rVV10, with Löwdin's projections of the states", "program": "our DFT code", "known_error": "In our tests on 61 crystals, our DFT code and VASP agreed within 0.05 eV on a centre and 1 point on a share nine times in ten, but another choice of orbitals often changes a share by 10 to 60% of itself, and typically moves a centre by 0.1 eV, or by 0.3 for an early metal's d and 0.7 for a metal's p."}, "notes": ["Our DFT code projects the states on free atoms' orbitals, made orthogonal by Löwdin's method, and our own script averages over energy, so counts and shares are approximate.", "A shell's centre is the mean energy of the middle 80% of its filled states, over all its element's atoms, and its marks are the means around their 10% and 90% points. Its count includes its share of the bonds, so a formally empty shell has one too.", "Energies are from the Fermi level, and states are counted down to −17 eV. A shell may have gaps between its marks, so its centre is a mean and needn't be a level. Weight in a distant band can pull a mark far out, and the centre too.", "Densities of states are of both spins, and are converged to about 5%, except beside narrow peaks and in dips. Those at the Fermi level are averaged over about 0.1 eV, so beside a steep edge they take in its tail.", "The rest of the states lies in shells that aren't named, such as most elements' outer s, or in no orbital, as between the atoms. Most metals' empty p shells aren't projected on, so their neighbours' counts and shares take in part of that weight.", "These states are calculated without spin–orbit coupling, which would split Se 4p."], "structure": {"cell": {"a": 7.514, "c": 20.455}, "sites": [["Ga", "3a", 0, 0, 0], ["Zr", "3b", 0, 0, 0.5], ["Zr", "9d", 0.5, 0, 0.5], ["Se", "6c", 0, 0, 0.2444], ["Se", "18h", 0.1663, 0.8337, 0.5793]], "relaxed_in": "r²SCAN+rVV10", "starting_structure": "a calculated one from the Alexandria database"}, "values": {"filled_shells": {"Ga 4s": {"electrons_per_atom": 1.7, "centre_eV": -4.55, "lower_mark_eV": -8.8, "upper_mark_eV": -1.1}, "Ga 4p": {"electrons_per_atom": 1.3, "centre_eV": null, "lower_mark_eV": null, "upper_mark_eV": -3.5}, "Zr 4d": {"electrons_per_atom": 2.8, "centre_eV": null, "lower_mark_eV": null, "upper_mark_eV": -1.1}, "Se 4p": {"electrons_per_atom": 4.5, "centre_eV": -3.57, "lower_mark_eV": -5.2, "upper_mark_eV": -2.0}}, "states_at_the_fermi_level_per_eV_per_atom": 0.33, "mean_states_per_eV_per_atom_in_ranges_from_the_fermi_level": {"−1.5 to 0 eV": 0.17, "−0.3 to 0 eV": 0.22, "0 to 0.3 eV": 0.41, "0 to 1.5 eV": 0.57}, "shares_at_the_fermi_level_percent": {"Zr 4d": 74, "Se 4p": 18, "Ga 4s": 2, "the rest": 6}, "states_at_the_fermi_level_per_eV_per_atom_of_its_element": {"Ga 4s": 0.097, "Ga 4p": 0.014, "Zr 4d": 0.8, "Se 4p": 0.096}}, "ground_state": {"method": "r²SCAN+rVV10", "program": "our DFT code", "energy_above_hull_meV_per_atom": 42, "magnetic_order": "none"}, "notes_on_the_results": {"notes": ["Part of Ga 4p lies far down, among the s bands, which pull its lower mark down to −13.9 eV, and can pull its centre too, which comes out at −6.95 eV, so neither is given as a value.", "Part of Zr 4d lies far down, among the s bands, which pull its lower mark down to −9.6 eV, and can pull its centre too, which comes out at −3.74 eV, so neither is given as a value.", "Within 1.5 eV of the Fermi level the density of states, per eV and atom and averaged over about 0.1 eV, is highest (0.80) at +0.65 eV. Within 1.5 eV of the Fermi level it is lowest (0.035) at −0.60 eV."]}, "run_times": {"this_property": ["Our DFT code, r²SCAN+rVV10 single point with density of states (13 atoms, 6×6×6 k-mesh, 11×11×11 k-mesh for the density of states): 36 s on 16 vCPUs (AMD EPYC)."]}}